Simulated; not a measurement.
{"formula": "LaRhAu2", "space_group": "C2/c", "property": "band gap", "method": {"name": "HSE06, without phonons or spin–orbit coupling", "program": "dft", "known_error": "In our tests HSE06 closed several narrow gaps, of up to 0.3 eV, and an optical one of 0.75 eV. A zero can also be false where the real crystal has a lower symmetry."}, "structure": {"cell": {"a": 5.511, "b": 13.205, "c": 5.236, "beta": 117.39}, "sites": [["La", "4e", 0, 0.1426, 0.25], ["Rh", "4e", 0, 0.7573, 0.25], ["Au", "8f", 0.1588, 0.4171, 0.0823]], "relaxed_in": "r²SCAN", "starting_structure": "a calculated one from the Alexandria database"}, "values": {"band_gap_eV": 0.0, "band_gap_with_spin_orbit_eV": null}, "ground_state": {"method": "r²SCAN", "program": "dft", "energy_above_hull_meV_per_atom": 24, "band_gap_eV": 0.0, "band_gap_with_spin_orbit_eV": 0.0, "magnetic_order": "none"}, "notes_on_the_results": {"notes": ["HSE06 with spin–orbit coupling wasn't run, since so plain a metal would have no gap with it either."]}, "run_times": {"this_property": ["HSE06 single point with band energies (8 atoms, 90 k-points, bands at 12 k-points): 28 s on 16 vCPUs (AMD EPYC)."]}}